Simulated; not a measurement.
{"formula": "CaLaBr4", "space_group": "C2/c", "property": "relaxed structure and formation energy", "method": {"name": "r²SCAN+rVV10", "program": "dft"}, "notes": ["A learned potential took the relaxation's first steps, and DFT finished it. No distortion of lower symmetry was looked for, except any that an order of spins or orbitals brings, so the crystal may be unstable against one.", "The hull is built from a list of measured and predicted phases of these elements, in the same method. Most of those were relaxed by a learned potential and then loosely by DFT, which in a few left the potential's cell as it was.", "A label such as Br1 counts that element's sites, in the structure's order.", "Our list of phases has no other structure of this formula, so none was compared."], "caution": "Some of these results are doubtful; see the notes after them.", "values": {"formation_energy_eV_per_atom": -2.165, "energy_above_hull_meV_per_atom": 23, "cohesive_energy_eV_per_atom": 4.23, "band_gap_eV": 0.0, "states_at_fermi_level_per_eV_per_atom": 0.12, "unenhanced_sommerfeld_coefficient_mJ_per_K2_per_mol_of_atoms": 0.29, "density_g_per_cm3": 4.62, "volume_Å3_per_atom": 29.9, "magnetic_order": "none", "list_of_orders": [{"order": "parallel spins (0.2 μB on La)", "energy_meV_per_magnetic_atom": -20}, {"order": "no moments", "energy_meV_per_magnetic_atom": 0}], "dimensions_of_bonding": 3, "is_polar": false, "nearest_neighbours_Å": {"Ca–Br": 2.98, "La–Br": 3.07}, "neighbours": {"Ca": "8 Br at 2.98 to 3.20 Å", "La": "8 Br at 3.07 to 3.18 Å and 2 La at 3.52 Å [LaBr₈ square antiprism]", "Br1": "2 Ca at 3.01 and 3.13 Å and 2 La at 3.15 and 3.18 Å", "Br2": "2 Ca at 2.98 and 3.20 Å and 2 La at 3.07 and 3.10 Å"}, "lowest_mixture_of_other_formulas": [{"formula": "CaBr2", "space_group": "R-3m", "share_of_atoms": 0.5, "formation_energy_eV_per_atom": -2.298, "structure_is_from": "Alexandria"}, {"formula": "La2Br5", "space_group": "P2_1/m", "share_of_atoms": 0.389, "formation_energy_eV_per_atom": -2.213, "structure_is_from": "the Materials Project"}, {"formula": "LaBr", "space_group": "P6_3/mmc", "share_of_atoms": 0.111, "formation_energy_eV_per_atom": -1.605, "structure_is_by_analogy": true}], "energy_above_that_mixture_meV_per_atom": 23}, "structure": {"cell": {"a": 9.447, "b": 13.463, "c": 7.033, "beta": 126.67}, "sites": [["Ca", "4e", 0, 0.1353, 0.25], ["La", "4e", 0, 0.5048, 0.25], ["Br", "8f", 0.1314, 0.3189, 0.5889], ["Br", "8f", 0.1846, 0.0627, 0.7453]], "relaxed_in": "r²SCAN+rVV10", "before_relaxation": {"source": "a calculated one from the Alexandria database", "space_group": "C2/c", "cell": {"a": 9.559, "b": 13.651, "c": 7.143, "beta": 126.97}, "sites": [["Ca", "4e", 0, 0.1338, 0.25], ["La", "4e", 0, 0.5047, 0.25], ["Br", "8f", 0.1313, 0.3213, 0.5859], ["Br", "8f", 0.1873, 0.0622, 0.7459]]}}, "notes_on_the_results": {"notes": ["The states at the Fermi level are averaged over about 0.1 eV. Its bands overlap so little that this average may be what gives it most of them, so they and the Sommerfeld coefficient are only rough.", "Through its 8 Br, Ca shares faces with 2 La, edges with 4 Ca and 3 La, and corners with 4 La. Through its 8 Br, La shares faces with 2 Ca and 2 La, edges with 3 Ca, and corners with 4 Ca.", "The formation energy is relative to fcc Ca, double hcp La and solid Br₂.", "The CaBr₂ in the mixture lies 7 meV per atom below a measured form, which is in space group Pnnm (COD 4031227).", "This is the lowest state found from two collinear starts. The list's distances and energies, per La, are from rougher runs with fewer k-points, on the structure relaxed from parallel spins. With the two compared states relaxed and with the full k-points, none of them keeps its moments.", "It has no gap, as the valence and conduction bands overlap, by at least 0.04 eV.", "Its bands, in r²SCAN+rVV10, touch or overlap only slightly, and that functional can close a real gap."], "on_the_method": {"known_error": "On compounds with a large volume per atom in our tests, it missed measured formation enthalpies by 0.06 eV per atom and volumes by 1.7% on average. Its competing phases and elements may have used any of our builds. Put on one zero, their energies agreed within 0.13 meV per atom in nine of ten, but about one magnetic run in fifty ended in another state."}}, "run_times": {"relaxation_and_ground_state": ["r²SCAN+rVV10 single point, 2 runs (12 atoms): 15 s (60 k-points, light settings) and 24 s (36 k-points, spin-polarised) on 4 vCPUs (Intel Xeon).", "r²SCAN+rVV10 single point, 5 runs (12 atoms): from 5 s (60 k-points, spin-polarised, light settings) to 31 s (252 k-points, spin-polarised) on 16 vCPUs, summing to 87 s.", "r²SCAN+rVV10 relaxation, 2 runs (12 atoms, 120 k-points, spin-polarised, 6 steps): 32 to 49 s each on 16 vCPUs (Intel Xeon).", "r²SCAN+rVV10 single point with band energies, 2 runs (12 atoms, 60 k-points): 6 s (bands at 18 k-points) and 24 s (bands at 121 k-points) on 16 vCPUs (Intel Xeon).", "Together these used 55 vCPU-minutes."]}}